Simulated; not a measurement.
{"formula": "C15H14N2O", "space_group": "P-1", "property": "relaxed structure and formation energy", "method": {"name": "r²SCAN+rVV10", "program": "dft", "known_error": "On molecular and organic crystals with hydrogen in our tests, none with a Hubbard U, it put 14 formation energies 0.1 eV per atom below their measured enthalpies, and made volumes 5% too small, on average. Its competing phases and elements may have used any of our builds. Put on one zero, their energies agreed within 0.13 meV per atom in nine of ten, but about one magnetic run in fifty ended in another state."}, "notes": ["The hull is built from a list of measured and predicted phases of these elements, in the same method. Most of those were relaxed by a learned potential and then loosely by DFT, which in a few left the potential's cell as it was.", "The formation energy leaves out zero-point energy, which matters with so much hydrogen, and in our tests those of compounds rich in N–H bonds lay 0.06 to 0.19 eV per atom below their measured enthalpies.", "The cohesive energy is relative to free atoms, and not to free molecules.", "An organic compound can lie far above the hull and still keep, since its bonds change only over high barriers.", "The groups are judged by their atoms' distances, and leave out bonds to metals.", "A label such as C1 counts that element's sites, in the structure's order.", "The formation energy is relative to graphite, H₂ molecules, O₂ molecules and N₂ molecules.", "Our list of phases has no other structure of this formula, so none was compared.", "In a crystal of molecules, the gap in r²SCAN+rVV10 was typically 35 to 45% narrower than by G₀W₀ in our tests."], "values": {"formation_energy_eV_per_atom": -0.103, "energy_above_hull_meV_per_atom": 150, "cohesive_energy_eV_per_atom": 5.13, "band_gap_eV": 4.08, "gap_is_direct": true, "least_direct_gap_eV": 4.08, "density_g_per_cm3": 1.39, "volume_Å3_per_atom": 8.88, "magnetic_order": "none", "covalent_groups_of_non_metals_per_formula_unit": {"C15H14N2O": 1}, "dimensions_of_bonding": 0, "is_polar": false, "nearest_neighbours_Å": {"H–N": 1.01, "C–H": 1.08, "C–O": 1.24, "C–C": 1.39}, "neighbours": {"C1 and C2": "1 H at 1.09 to 1.10 Å, 1 N at 1.46 Å and 2 C at 1.50 to 1.57 Å", "C3, C5, C6, C7, C9, C10, C11, C13, C14 and C15": "1 H at 1.08 to 1.09 Å and 2 C at 1.39 to 1.40 Å (C–C–C 120 to 121°)", "C4 and C8": "3 C at 1.39 to 1.51 Å", "C12": "1 O at 1.24 Å and 2 N at 1.36 and 1.37 Å", "H1, H2, H3, H4, H5, H6, H8, H10, H11, H12, H13 and H14": "1 C at 1.08 to 1.10 Å", "H7": "1 N at 1.01 Å", "H9": "1 N at 1.03 Å, facing 1 O at 1.81 Å (N–H···O 172°)", "O": "1 C at 1.24 Å", "N1 and N2": "1 H at 1.01 to 1.03 Å and 2 C at 1.36 to 1.46 Å (C–N–C 110 to 111°)"}, "lowest_mixture_of_other_formulas": [{"formula": "C", "share_of_atoms": 0.422}, {"formula": "CH4", "space_group": "I-43m", "share_of_atoms": 0.234, "formation_energy_eV_per_atom": -0.258, "structure_is_from": "the Materials Project"}, {"formula": "NH3·H2O", "space_group": "Pbca", "share_of_atoms": 0.219, "formation_energy_eV_per_atom": -0.675}, {"formula": "NH3", "space_group": "P2_13", "share_of_atoms": 0.125, "formation_energy_eV_per_atom": -0.365, "structure_is_from": "the Materials Project"}], "energy_above_that_mixture_meV_per_atom": 150}, "structure": {"cell": {"a": 6.233, "b": 8.533, "c": 11.063, "alpha": 87.14, "beta": 76.85, "gamma": 83}, "sites": [["C", "2i", 0.0228, 0.4398, 0.2162], ["C", "2i", 0.0216, 0.6439, 0.6521], ["C", "2i", 0.0362, 0.2442, 0.0507], ["C", "2i", 0.0522, 0.8171, 0.652], ["C", "2i", 0.0946, 0.1398, 0.6449], ["C", "2i", 0.1148, 0.911, 0.3345], ["C", "2i", 0.1347, 0.0715, 0.331], ["C", "2i", 0.1468, 0.3384, 0.1099], ["C", "2i", 0.1525, 0.1503, 0.9525], ["C", "2i", 0.2608, 0.8693, 0.6331], ["C", "2i", 0.2818, 0.0301, 0.6294], ["C", "2i", 0.3359, 0.4804, 0.6758], ["C", "2i", 0.3762, 0.3363, 0.0702], ["C", "2i", 0.3811, 0.1485, 0.9135], ["C", "2i", 0.4927, 0.2417, 0.9723], ["H", "2i", 0.0652, 0.0793, 0.9055], ["H", "2i", 0.1172, 0.5388, 0.222], ["H", "2i", 0.1165, 0.3688, 0.3911], ["H", "2i", 0.1115, 0.265, 0.6383], ["H", "2i", 0.1416, 0.755, 0.9173], ["H", "2i", 0.2603, 0.8246, 0.3238], ["H", "2i", 0.2312, 0.4242, 0.8598], ["H", "2i", 0.2973, 0.112, 0.3168], ["H", "2i", 0.3074, 0.5721, 0.503], ["H", "2i", 0.3296, 0.758, 0.06], ["H", "2i", 0.4084, 0.7843, 0.6173], ["H", "2i", 0.4447, 0.0704, 0.6116], ["H", "2i", 0.463, 0.4101, 0.1157], ["H", "2i", 0.4716, 0.0754, 0.8372], ["O", "2i", 0.4734, 0.5884, 0.347], ["N", "2i", 0.2035, 0.503, 0.7921], ["N", "2i", 0.2213, 0.5464, 0.5912]], "relaxed_in": "r²SCAN+rVV10", "before_relaxation": {"source": "a measured one from the Crystallography Open Database", "space_group": "P-1", "cell": {"a": 6.354, "b": 8.616, "c": 11.321, "alpha": 86.15, "beta": 76.09, "gamma": 82.72}, "sites": [["C", "2i", 0.0134, 0.437, 0.2156], ["C", "2i", 0.0274, 0.647, 0.6547], ["C", "2i", 0.0311, 0.248, 0.0514], ["C", "2i", 0.0525, 0.8203, 0.6533], ["C", "2i", 0.0879, 0.1399, 0.6459], ["C", "2i", 0.1151, 0.9118, 0.3359], ["C", "2i", 0.1316, 0.0713, 0.3322], ["C", "2i", 0.1371, 0.3382, 0.1108], ["C", "2i", 0.148, 0.157, 0.9555], ["C", "2i", 0.2551, 0.8742, 0.6359], ["C", "2i", 0.2724, 0.0331, 0.6319], ["C", "2i", 0.3394, 0.4852, 0.6756], ["C", "2i", 0.3626, 0.3348, 0.0729], ["C", "2i", 0.3712, 0.1532, 0.9191], ["C", "2i", 0.4787, 0.242, 0.9774], ["H", "2i", 0.0735, 0.097, 0.9148], ["H", "2i", 0.0926, 0.5299, 0.2169], ["H", "2i", 0.0938, 0.3672, 0.3844], ["H", "2i", 0.1004, 0.2489, 0.643], ["H", "2i", 0.1228, 0.7514, 0.9233], ["H", "2i", 0.2426, 0.8386, 0.3259], ["H", "2i", 0.248, 0.441, 0.846], ["H", "2i", 0.2713, 0.1066, 0.3195], ["H", "2i", 0.297, 0.569, 0.514], ["H", "2i", 0.3672, 0.7603, 0.0479], ["H", "2i", 0.3829, 0.8014, 0.6267], ["H", "2i", 0.4118, 0.0687, 0.6195], ["H", "2i", 0.4376, 0.3961, 0.1122], ["H", "2i", 0.451, 0.0897, 0.8541], ["O", "2i", 0.4723, 0.5825, 0.3482], ["N", "2i", 0.2105, 0.508, 0.7905], ["N", "2i", 0.2254, 0.5521, 0.5944]]}}, "measured": ["Measured at 150 K: a = 6.354 Å, b = 8.616 Å, c = 11.321 Å, α = 86.15°, β = 76.09° and γ = 82.72° (Galas et al., Acta Crystallographica E, 2009; COD 2224437). The relaxed volume is 4.7% smaller. In the measured cell, the relaxed fractional coordinates put every atom but H within 0.10 Å of its measured place, and every H within 0.25 Å. A measured place of H is often rough, above all where it was found with X-rays, which hardly see H and put it too near the atom that it is bonded to."], "notes_on_the_results": {"notes": ["DFT reaches this structure both by itself and after a learned potential has taken the relaxation's first steps. No distortion of lower symmetry was looked for, except any that an order of spins or orbitals brings, so the crystal may be unstable against one.", "The strongest bonds, judged by their lengths, form separate C₁₅H₁₄ON₂ groups, and the shortest contact between those is H–O at 1.81 Å. Between atoms other than H it is O–N at 2.83 Å.", "No moments survive from a start with parallel spins.", "The band gap is direct, at the zone-boundary point k = (0, 0, 0.5). Here k is in the reciprocal axes of the conventional cell."]}, "run_times": {"relaxation_and_ground_state": ["The learned potential PET-MAD, first guess at the structure, which DFT may not use (64 atoms): 79 s on 4 vCPUs (AMD EPYC).", "r²SCAN+rVV10 single point, 2 runs (64 atoms, spin-polarised): 10 s (16 k-points) and 12 s (18 k-points) on 16 vCPUs (AMD EPYC).", "r²SCAN+rVV10 relaxation, 3 runs (64 atoms): from 24 s (18 k-points, 13 steps) to 26 s (72 k-points, 2 steps) on 16 vCPUs, summing to 76 s.", "r²SCAN+rVV10 single point with band energies, 3 runs (64 atoms, 24 k-points): from 11 s (bands at 24 k-points) to 31 s (bands at 105 k-points) on 16 vCPUs (AMD EPYC), summing to 53 s.", "Together these used 46 vCPU-minutes."]}}